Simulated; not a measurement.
{"formula": "HgIn2S4", "space_group": "Fd-3m", "property": "relaxed structure and ground state", "method": {"name": "revPBE+D3", "program": "dft", "in_general": "The crystal is relaxed with density functional theory in a plane-wave PAW code, using revPBE+D3, with spin. That is revPBE, a GGA functional, with the D3(BJ) correction for dispersion forces. DFT starts from a learned potential's guess (PET-MAD or PET-OMat) where that lies near the starting structure, and from the starting structure too where the guess goes far. A few collinear magnetic orders are tried wherever a moment survives, and the relaxation keeps the starting symmetry unless such an order lowers it. All this is at 0 K, for perfectly ordered crystals, without zero-point energy, spin–orbit coupling or a Hubbard U."}, "values": {"volume_Å3_per_atom": 23.0, "density_g_per_cm3": 5.76, "formation_energy_eV_per_atom": -0.535, "band_gap_eV": 0.63, "least_direct_gap_eV": 0.9, "magnetic_order": "none"}, "structure": {"origin_choice": 2, "cell": {"a": 10.881}, "sites": [["Hg", "8a", 0.125, 0.125, 0.125], ["In", "16d", 0.5, 0.5, 0.5], ["S", "32e", 0.2597, 0.2597, 0.2597]], "relaxed_in": "revPBE+D3", "starting_structure": "a measured one from the Crystallography Open Database", "before_relaxation": {"space_group": "Fd-3m", "origin_choice": 2, "cell": {"a": 10.812}, "sites": [["Hg", "8a", 0.125, 0.125, 0.125], ["In", "16d", 0.5, 0.5, 0.5], ["S", "32e", 0.263, 0.263, 0.263]]}}, "measured": ["Measured at an unlisted temperature: a = 10.812 Å (Hahn and Klingler, Zeitschrift für anorganische und allgemeine Chemie, 1950; COD 9012324). The relaxed volume is 1.9% larger. In the measured cell, the relaxed fractional coordinates put every atom within 0.07 Å of its measured place."], "notes_on_the_results": {"notes": ["Relaxed HgIn₂S₄: space group Fd-3m, 14 atoms in the primitive cell, 23.00 Å³ per atom, 5.76 g/cm³", "Neighbours: Hg has 4 S at 2.54 Å [HgS₄ tetrahedron]. In has 6 S at 2.62 Å [InS₆ octahedron, angles 85 to 95°]. S has 1 Hg at 2.54 Å and 3 In at 2.62 Å. The shortest In–In distance is 3.85 Å.", "Formation energy: −0.535 eV per atom, from bcc Hg (space group Im-3m; revPBE+D3 puts this form 12 meV per atom lower than α-Hg), fcc In (space group Fm-3m, not its usual form) and orthorhombic S₈ (space group Fddd).", "Magnetism: no moments survive from a start with parallel spins.", "Band gap (revPBE+D3): 0.63 eV, indirect, from a point near k = (0.56, 0.56, 0) to Γ. The least direct gap is 0.90 eV, at Γ. Here k is in the reciprocal axes of the conventional cell."]}, "run_times": {"this_calculation": ["revPBE+D3 single point, 3 runs (14 atoms): from 8 s (5×5×5 k-mesh) to 9 s (128 k-points) on 4 vCPUs (Intel Xeon), summing to 26 s.", "revPBE+D3 relaxation (14 atoms, 4×4×4 k-mesh, 5 steps): 14 s on 4 vCPUs (Intel Xeon).", "revPBE+D3 single point with band energies, 2 runs (14 atoms, 4×4×4 k-mesh): 9 s (bands at 9 k-points) and 15 s (bands at 33 k-points) on 4 vCPUs (Intel Xeon).", "s-dftd3, D3 dispersion energies at several volumes (14 atoms): 1 s on 4 vCPUs (AMD EPYC).", "Together these used 4.3 vCPU-minutes."]}}